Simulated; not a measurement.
{"formula": "Mg2Pd8Zn", "space_group": "P4/mmm", "property": "optical response and colour of a metal", "method": {"name": "r²SCAN", "program": "dft", "known_error": "In our tests on 21 metals, its reflectance near 633 nm missed the measured one by 4 percentage points in the median, but by 19 to 28 in copper, TiN and AuAl₂, and in an earlier test by 38 in VN."}, "notes": ["The spectrum is that of independent particles, without local fields or spin–orbit coupling. The free electrons' damping isn't calculated, but taken as 0.1 eV. The transitions between bands are smeared by 0.1 eV, and their lifetimes, which would smooth peaks and dips, are left out.", "A reflectance is a flat surface's at normal incidence, and the colour is that of its mirror reflection in daylight. They and ε are means over polarisations. The film is free-standing and has that mean ε, and the sunlight is AM1.5G. The sphere is far smaller than the wavelength, and a value for a range is a mean over photon energy.", "The lowest plasmon is taken as the first energy at which ε₁ rises through zero with an ε₂ under 2, or under 5 if that zero is sharp."], "values": {"unscreened_plasma_energy_of_free_electrons_eV": 4.17, "least_unscreened_plasma_energy_over_polarisations_eV": 4.12, "polarisation_of_plasmon_and_onset": "none, as they are those of the mean ε", "lowest_plasmon_eV": null, "interband_onset_eV": null, "reflectance_percent": {"450 nm": 57, "550 nm": 58, "633 nm": 58, "650 nm": 58}, "permittivity_at_633_nm": {"ε1": -5.0, "ε2": 18}, "interband_ε2": {"0.5 eV": 83, "0.75 eV": 73, "1 eV": 44, "1.25 eV": 30, "1.5 eV": 21, "2 eV": 17, "3 eV": 10, "5 eV": 5.2}, "plasmonic_quality_−ε1/ε2_at_633_nm": 0.28, "colour_CIELAB": {"L*": 81, "a*": 0, "b*": 0, "C*": 1}, "sunlight_absorbed_by_an_opaque_piece_percent": 35, "daylight_through_a_10_nm_film_percent": 26, "width_of_hyperbolic_range_eV": 0.0, "absorption_of_a_small_sphere_in_water_um2_per_um3": {"400 to 700 nm": 19, "700 to 1350 nm": 4.9}, "mean_interband_ε2_from_800_to_2500_nm": 48}, "structure": {"cell": {"a": 3.98, "c": 10.78}, "sites": [["Mg", "2g", 0, 0, 0.3242], ["Pd", "2e", 0, 0.5, 0.5], ["Pd", "2h", 0.5, 0.5, 0.3202], ["Pd", "4i", 0, 0.5, 0.1416], ["Zn", "1a", 0, 0, 0]], "relaxed_in": "r²SCAN", "starting_structure": "a calculated one from the Alexandria database"}, "ground_state": {"method": "r²SCAN", "program": "dft", "energy_above_hull_meV_per_atom": 92, "magnetic_order": "none"}, "notes_on_the_results": {"notes": ["The free electrons' plasma energy is 4.17 eV (4.2 across c and 4.1 along c). The mean ε₁ first rises through zero at 7.56 eV, but with an ε₂ of 2.2 that is too damped to count as a plasmon. With such a loss a zero counts only if its width is under a fifth of its energy, and this one's width is 5.12 eV. The mean ε has no plasmon up to 24 eV.", "The mean ε₂ of the transitions between bands is already over 1 at 0.3 eV, the lowest energy that is looked at, so no onset is given.", "At 633 nm, depending on the polarisation, it reflects 59% across c and 55% along c, a contrast of 5 points by the unrounded values.", "The absorption of a small sphere of it in water has no strong, clear peak between 0.5 and 5 eV, but rises to 101 μm² per μm³ by 5 eV. The sphere's plasmon needs ε₁ near −3.5 and a small ε₂."]}, "run_times": {"this_property": ["r²SCAN single point with independent-particle optics (11 atoms, 384 k-points, 192-point k-mesh for the optics, 181 bands, k·p interpolation between the k-points): 4.5 min on 4 vCPUs (Intel Xeon)."]}}